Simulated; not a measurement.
{"formula": "Mg3Al2Si3O12", "space_group": "Ia-3d", "property": "the elastic constants, and the bulk, shear and Young's moduli", "method": {"name": "small strains, starting from the crystal as relaxed in r²SCAN+D3", "program": "our DFT code", "run_in": "r²SCAN+D3", "as_run": ["Our DFT code strained the relaxed crystal, in r²SCAN+D3."], "in_general": "The cell is strained slightly along each independent direction, its atoms are relaxed, and the elastic constants are read from the stresses, in the ground state's own method and magnetic order. The moduli are Hill's means for a dense polycrystal at 0 K. They say how a perfect crystal gives at first, and nothing of when it yields or breaks. Our DFT code, VASP or ABINIT gives the forces and stresses, and our own scripts fit the constants to them. Outside our DFT code they also relax the atoms, and they correct VASP's stress for its cutoff."}, "notes": ["Our DFT code strained the relaxed crystal, in r²SCAN+D3."], "structure": {"cell": {"a": 11.409}, "sites": [["Mg", "24c", 0.125, 0, 0.25], ["Al", "16a", 0, 0, 0], ["Si", "24d", 0.375, 0, 0.25], ["O", "96h", 0.0329, 0.5511, 0.3468]], "relaxed_in": "r²SCAN+D3", "starting_structure": "a measured one from the Crystallography Open Database"}, "values": {"bulk_modulus_in_GPa": 180, "shear_modulus_in_GPa": 97, "Young's_modulus_in_GPa": 247}, "notes_on_the_results": {"notes": ["Elastic constants in GPa (atoms relaxed under strains of about 1%): C₁₁ = 310, C₁₂ = 114, C₄₄ = 96.5.", "A polycrystal, by Hill's mean: bulk modulus 180 GPa, shear modulus 97.0 GPa, Young's modulus 247 GPa, Poisson's ratio 0.27."]}, "run_times": {"this_calculation": ["Our DFT code, r²SCAN+D3 relaxation in a fixed cell for the elastic constants, 3 runs (80 atoms, 3×3×3 k-mesh): from 18 s (3 steps) to 2.1 min (5 steps) on 16 vCPUs (Intel Xeon), summing to 3.2 min."]}}